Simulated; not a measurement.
{"material": "amorphous SiO₂/largely crystalline HfO₂ with an oxide layer of U", "family": "dipole layers between amorphous silica and largely crystalline hafnia", "design": {"dopant": "U", "codopant": null, "share": 50}, "added_cations_1e14_per_cm2": {"U": 7.26}, "method": "Learned potentials made this structure. NEP89 quenched the two films, and PET-MAD relaxed them, and then, with every mass set to 25 u, melted the middle of the stack at 5000 K, held it at 3200 K for 4.5 ps, cooled it to 1400 K in 9 ps and then to 100 K, and relaxed it. r²SCAN at 500 eV (PAW, Γ point, dipole correction) then relaxed it for up to 12 steps, towards 0.12 eV/Å. Atoms tagged 0 stayed where the potentials put them, and those tagged 2 moved as one body. The undoped stacks' and crystalline oxides' values were calculated beforehand in the DFT code, with the same PAW files. A threshold shift is the vacuum step of a blank, which is the same stack with a layer of HfO₂, less this stack's.", "check_against_measurements": "This method missed its check: for six elements, differences between mean shifts were 0.32 V off, where 0.25 was allowed and predicting no change gives 0.44. That supports a large change's direction, and not its size. The other quantities are unchecked. No measured shift was compared for U.", "limits": "There is no silicon channel, gate metal or fixed charge, and the layer was put at the interface by hand. The potentials have no explicit long-range electrostatics. PET-MAD's energies favour large dipoles more than r²SCAN's do, so it probably exaggerates differences between layers. The slab's free faces can set its gap. The melt's height is fixed by an assumed volume for each oxide, which the added thickness mostly repeats.", "note": "This is one small glass. Its step scatters from glass to glass by 0.6 to 1.2 V, depending on the layer, so only the mean of many is a prediction. A state's shares are as the DFT code divides it among the atoms, and another division would give other shares.", "zero_of_the_shifts": "The blank only adds HfO₂ to HfO₂, which should shift nothing, yet its vacuum step lies 0.26 ± 0.05 V from that of the stack with no layer, for an unknown cause. So the zero of these shifts is unsure by about that much, and those from the blank were mostly more negative than the measured ones.", "threshold_shift_of_all_cells_V": {"mean": -0.264, "standard_error": 0.067, "cells": 119, "mean_from_the_stack_with_no_layer": -0.005}, "r2SCAN": {"vacuum_step_hafnia_less_silica_eV": -0.452, "slab_gap_eV": 1.286, "highest_filled_state_shares": {"O": 0.96, "Si": 0.0, "Hf": 0.04, "U": 0.0}, "lowest_empty_state_shares": {"O": 0.08, "Si": 0.0, "Hf": 0.0, "U": 0.92}, "threshold_shift_V": -0.345, "largest_force_left_eV_per_angstrom": 0.221, "dopants": {"U": {"effective_coordination_number": 4.4, "oxygen_bond_angstrom": 2.01, "share_of_its_oxygens_on_Si": 0.2, "share_of_its_oxygens_on_Hf": 0.54}}, "Si_O_Si_bridges": 43, "oxygens_on_one_Si": 10, "O_O_bonds": 0}, "structure_from_the_learned_potentials": {"cell_angstrom": [10.5, 10.5, 30.0], "elements": "O Si O O Si O O O Si O O O Si Si O O Si O O Si Si Si O O O O O O O Si Si O O Si O Si Si O Si O O O O O O O Si O O Si O Si O Si O Si O O O Si O O O Si O O Si Si O O O O O O Hf O O Hf O Hf O Hf O O Hf O O O O O O Hf O O Hf Hf O O Hf O Hf O O O O O O Hf Hf Hf O Hf O Hf Hf O Hf O O O O Hf O O O Hf Hf O O Hf O O O Hf O O Hf O O O Hf O O O O O O O U U O O O O U U O O U O O O O O O O O U O O O O U O O U", "tags": "11101001111001111000000001101101110011010000100011111010011010010000101122212222121121212211212111112211211111222112112211221221122212111222122111111111111111111111111111111111", "positions_angstrom": [[10.145, 1.646, 13.474], [8.59, 1.119, 13.887], [5.915, 6.086, 8.887], [5.727, 4.44, 7.09], [6.095, 8.096, 10.721], [9.86, 3.636, 5.69], [4.069, 10.345, 7.429], [9.237, 9.393, 10.372], [3.146, 0.642, 11.176], [6.852, 3.808, 9.422], [0.901, 3.804, 12.041], [3.89, 1.062, 5.086], [5.192, 7.603, 5.874], [5.973, 0.784, 10.7], [2.054, 1.178, 12.263], [3.204, 5.81, 8.946], [1.581, 5.989, 9.046], [2.062, 2.992, 5.439], [9.553, 6.292, 5.848], [6.739, 4.906, 8.248], [4.602, 10.347, 5.884], [10.162, 10.208, 6.316], [0.714, 2.523, 7.626], [4.682, 3.587, 5.002], [3.867, 2.398, 7.345], [0.298, 9.713, 12.424], [4.655, 1.115, 11.606], [0.279, 1.008, 5.519], [8.777, 2.079, 8.753], [8.466, 8.62, 9.148], [3.622, 2.554, 5.725], [1.398, 7.214, 10.12], [7.426, 2.25, 13.806], [9.211, 9.358, 12.028], [6.201, 0.14, 6.051], [4.479, 6.776, 8.718], [0.903, 0.567, 13.27], [0.472, 2.001, 10.082], [4.22, 1.172, 8.371], [3.086, 1.086, 9.585], [7.399, 4.626, 5.114], [4.439, 8.884, 5.176], [8.222, 4.952, 7.561], [5.248, 6.187, 5.08], [5.632, 1.126, 9.128], [1.017, 6.368, 7.556], [5.783, 4.693, 5.497], [9.318, 7.638, 8.184], [8.674, 6.954, 19.503], [0.235, 3.557, 10.619], [1.425, 0.07, 14.691], [6.716, 3.336, 14.83], [8.23, 1.794, 18.158], [8.778, 4.847, 6.014], [8.322, 0.018, 12.715], [7.301, 9.563, 6.554], [8.658, 9.953, 5.775], [9.112, 3.692, 10.75], [6.23, 9.7, 10.959], [10.303, 7.266, 6.94], [7.256, 1.733, 10.943], [10.142, 0.188, 7.87], [4.367, 7.405, 7.245], [7.99, 2.814, 9.972], [7.586, 9.566, 8.156], [0.325, 8.695, 6.286], [10.347, 1.604, 8.638], [0.586, 2.57, 6.011], [4.545, 5.291, 16.23], [6.732, 8.081, 6.151], [7.42, 7.681, 9.905], [4.655, 7.845, 9.954], [8.9, 9.549, 22.983], [5.401, 6.826, 23.183], [1.901, 8.3, 24.568], [6.517, 3.107, 20.372], [3.642, 1.904, 24.992], [0.147, 0.464, 23.462], [5.394, 4.297, 22.986], [0.147, 5.713, 23.469], [4.064, 3.121, 20.75], [5.403, 8.299, 24.573], [3.676, 5.76, 21.403], [7.147, 0.684, 21.253], [7.148, 0.462, 23.47], [3.22, 8.335, 20.917], [7.146, 1.902, 24.997], [7.776, 6.507, 15.504], [0.151, 9.595, 24.936], [1.898, 6.826, 23.18], [3.212, 1.091, 16.612], [9.134, 3.431, 17.367], [1.897, 1.576, 23.176], [7.737, 5.1, 18.116], [8.895, 3.049, 24.573], [1.871, 9.998, 20.745], [6.168, 10.461, 16.806], [0.496, 7.262, 17.433], [9.047, 5.11, 20.458], [2.196, 6.36, 15.664], [1.895, 3.048, 24.57], [7.154, 9.596, 24.946], [8.144, 8.386, 17.365], [4.878, 1.72, 18.477], [3.65, 7.156, 24.992], [9.122, 3.167, 20.352], [0.07, 2.328, 16.422], [5.363, 4.898, 20.643], [4.485, 10.232, 17.719], [1.334, 5.382, 17.409], [0.147, 1.901, 24.993], [3.648, 5.713, 23.467], [8.9, 6.826, 23.182], [9.027, 1.229, 20.278], [1.97, 6.648, 20.717], [8.897, 1.579, 23.18], [4.469, 3.37, 17.36], [0.172, 0.469, 21.299], [3.653, 9.598, 24.944], [0.152, 7.153, 24.997], [3.032, 8.969, 16.712], [9.821, 8.332, 18.66], [5.406, 9.546, 22.987], [5.398, 1.575, 23.183], [7.223, 5.43, 21.352], [8.902, 8.3, 24.57], [7.148, 5.711, 23.471], [0.222, 5.774, 21.313], [8.639, 0.435, 15.332], [3.648, 0.462, 23.466], [7.138, 4.344, 24.947], [1.904, 9.547, 22.983], [0.856, 4.644, 9.571], [5.395, 3.05, 24.572], [10.438, 8.128, 14.859], [8.701, 7.958, 12.646], [5.133, 8.58, 21.003], [8.889, 4.298, 22.989], [7.152, 7.152, 24.998], [1.895, 4.297, 22.986], [8.067, 10.481, 17.167], [0.14, 4.344, 24.943], [3.644, 4.347, 24.944], [0.291, 1.63, 18.942], [2.693, 8.294, 13.762], [9.15, 5.077, 13.461], [0.301, 9.882, 17.267], [3.602, 6.043, 12.68], [5.309, 1.66, 20.637], [3.966, 5.739, 14.499], [2.485, 3.559, 17.445], [2.354, 5.994, 18.987], [5.339, 9.858, 19.567], [2.224, 4.089, 14.323], [6.782, 6.707, 17.929], [2.061, 7.819, 12.021], [6.189, 4.676, 13.979], [0.815, 8.371, 20.146], [7.323, 6.642, 13.72], [2.589, 0.09, 18.965], [5.748, 7.003, 20.044], [6.225, 7.132, 12.027], [8.84, 10.047, 19.155], [5.465, 7.202, 14.481], [10.429, 4.803, 15.905], [7.901, 3.675, 15.863], [5.491, 7.95, 17.562], [1.48, 1.335, 17.492], [0.958, 6.475, 12.759], [5.414, 2.841, 15.663], [3.718, 0.386, 21.392], [5.208, 4.748, 18.638], [1.403, 8.556, 15.788], [10.268, 4.698, 18.541], [2.952, 9.508, 11.246], [0.393, 4.494, 13.962]]}, "structure_after_r2SCAN": {"cell_angstrom": [10.5, 10.5, 30.0], "elements": "O Si O O Si O O O Si O O O Si Si O O Si O O Si Si Si O O O O O O O Si Si O O Si O Si Si O Si O O O O O O O Si O O Si O Si O Si O Si O O O Si O O O Si O O Si Si O O O O O O Hf O O Hf O Hf O Hf O O Hf O O O O O O Hf O O Hf Hf O O Hf O Hf O O O O O O Hf Hf Hf O Hf O Hf Hf O Hf O O O O Hf O O O Hf Hf O O Hf O O O Hf O O Hf O O O Hf O O O O O O O U U O O O O U U O O U O O O O O O O O U O O O O U O O U", "tags": "11101001111001111000000001101101110011010000100011111010011010010000101122212222121121212211212111112211211111222112112211221221122212111222122111111111111111111111111111111111", "positions_angstrom": [[10.238, 1.855, 13.306], [8.732, 1.33, 13.797], [5.919, 6.09, 8.884], [5.727, 4.44, 7.09], [6.144, 8.085, 10.692], [9.86, 3.636, 5.69], [4.069, 10.345, 7.429], [9.268, 9.485, 10.34], [3.173, 0.711, 11.099], [6.84, 3.802, 9.414], [0.864, 3.908, 12.048], [3.89, 1.062, 5.086], [5.192, 7.603, 5.874], [6.005, 0.755, 10.673], [2.141, 1.341, 12.166], [3.193, 5.836, 8.97], [1.569, 6.001, 9.05], [2.062, 2.992, 5.439], [9.553, 6.292, 5.848], [6.739, 4.906, 8.248], [4.602, 10.347, 5.884], [10.162, 10.208, 6.316], [0.714, 2.523, 7.626], [4.682, 3.587, 5.002], [3.867, 2.398, 7.345], [0.365, 9.922, 12.383], [4.688, 1.082, 11.57], [0.279, 1.008, 5.519], [8.78, 2.087, 8.738], [8.498, 8.651, 9.143], [3.622, 2.554, 5.725], [1.332, 7.225, 10.112], [7.619, 2.491, 13.73], [9.278, 9.533, 11.994], [6.201, 0.14, 6.051], [4.479, 6.776, 8.718], [0.997, 0.792, 13.181], [0.459, 2.019, 10.09], [4.22, 1.172, 8.371], [3.084, 1.212, 9.546], [7.399, 4.626, 5.114], [4.439, 8.884, 5.176], [8.222, 4.952, 7.561], [5.248, 6.187, 5.08], [5.641, 1.078, 9.107], [1.017, 6.368, 7.556], [5.783, 4.693, 5.497], [9.318, 7.638, 8.184], [9.065, 7.344, 19.28], [0.22, 3.581, 10.613], [1.584, 0.51, 14.642], [7.115, 3.601, 14.834], [8.326, 2.075, 18.058], [8.778, 4.847, 6.014], [8.389, 0.176, 12.704], [7.301, 9.563, 6.554], [8.658, 9.953, 5.775], [9.102, 3.702, 10.74], [6.299, 9.685, 10.967], [10.303, 7.266, 6.94], [7.267, 1.727, 10.916], [10.142, 0.188, 7.87], [4.367, 7.405, 7.245], [7.987, 2.818, 9.955], [7.586, 9.566, 8.156], [0.325, 8.695, 6.286], [10.347, 1.604, 8.638], [0.586, 2.57, 6.011], [4.617, 5.399, 15.978], [6.732, 8.081, 6.151], [7.48, 7.683, 9.891], [4.7, 7.875, 9.924], [9.343, 10.066, 22.698], [5.843, 7.343, 22.897], [2.344, 8.817, 24.283], [6.919, 3.541, 20.228], [4.085, 2.421, 24.707], [0.59, 0.981, 23.177], [5.836, 4.814, 22.701], [0.59, 6.23, 23.184], [4.474, 3.588, 20.516], [5.845, 8.816, 24.288], [4.123, 6.268, 21.124], [7.559, 1.114, 21.011], [7.591, 0.979, 23.184], [3.64, 8.81, 20.645], [7.589, 2.419, 24.712], [7.931, 6.75, 15.512], [0.593, 10.112, 24.65], [2.341, 7.342, 22.895], [3.58, 1.605, 16.374], [9.454, 3.671, 17.492], [2.34, 2.093, 22.891], [8.17, 5.331, 18.104], [9.337, 3.566, 24.288], [2.28, 10.469, 20.489], [6.385, 10.727, 16.549], [0.874, 7.672, 17.288], [9.449, 5.53, 20.224], [2.594, 6.837, 15.532], [2.338, 3.565, 24.284], [7.596, 10.112, 24.66], [8.512, 8.752, 17.21], [5.212, 2.078, 18.32], [4.093, 7.673, 24.707], [9.437, 3.59, 19.865], [0.421, 3.015, 16.051], [5.782, 5.346, 20.414], [4.736, 10.672, 17.518], [1.729, 5.764, 17.226], [0.59, 2.418, 24.708], [4.091, 6.23, 23.182], [9.342, 7.343, 22.896], [9.368, 1.618, 20.062], [2.395, 7.106, 20.451], [9.34, 2.096, 22.895], [4.75, 3.728, 17.255], [0.614, 1.001, 20.98], [4.095, 10.115, 24.658], [0.594, 7.67, 24.711], [3.357, 9.405, 16.598], [10.22, 8.767, 18.511], [5.848, 10.063, 22.702], [5.841, 2.092, 22.898], [7.644, 5.887, 21.089], [9.344, 8.816, 24.285], [7.59, 6.228, 23.185], [0.652, 6.234, 21.024], [8.908, 0.734, 15.268], [4.09, 0.979, 23.181], [7.581, 4.861, 24.662], [2.347, 10.064, 22.697], [0.855, 4.647, 9.561], [5.837, 3.567, 24.286], [10.728, 8.533, 14.775], [8.816, 8.132, 12.622], [5.552, 8.976, 20.769], [9.332, 4.815, 22.704], [7.595, 7.669, 24.712], [2.338, 4.814, 22.701], [8.245, 10.787, 17.051], [0.583, 4.861, 24.658], [4.086, 4.864, 24.659], [0.401, 2.174, 18.415], [2.781, 8.67, 13.533], [9.12, 5.365, 13.321], [0.617, 10.3, 17.113], [3.638, 6.38, 12.47], [5.708, 2.1, 20.402], [4.075, 5.941, 14.272], [2.723, 3.865, 17.358], [2.794, 6.446, 18.717], [5.698, 10.232, 19.303], [2.371, 4.469, 14.254], [7.258, 7.014, 17.76], [2.015, 7.969, 11.947], [6.452, 4.866, 13.948], [1.23, 8.827, 19.93], [7.479, 6.791, 13.669], [2.799, 0.683, 18.68], [6.177, 7.424, 19.772], [6.31, 7.106, 11.976], [9.19, 10.424, 19.019], [5.6, 7.365, 14.382], [10.73, 5.575, 15.568], [8.419, 3.928, 15.727], [5.922, 8.103, 17.244], [1.736, 1.776, 17.052], [1.003, 6.623, 12.837], [5.906, 3.114, 15.769], [4.116, 0.875, 21.101], [5.597, 5.146, 18.398], [1.716, 8.932, 15.679], [10.7, 5.12, 18.301], [2.871, 9.604, 11.034], [0.395, 4.638, 13.936]]}, "run_times": ["melt and quench of 2 cells with the learned potential PET-MAD, 64 runs (176 atoms): 2,322 to 5,152 s each on 4 vCPUs (AMD EPYC, Intel Xeon).", "r²SCAN relaxation, 127 runs (176 atoms): 468 to 9,899 s each on 16 vCPUs (AMD EPYC, Intel Xeon).", "HSE06 single point, 4 runs (176 atoms): 691 to 1,403 s each on 16 vCPUs (AMD EPYC, Intel Xeon)."]}